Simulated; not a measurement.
{"material": "amorphous Sb₃₀Si₁₅Se₅₅", "family": "infrared chalcogenide glasses", "design": {"base": "Se", "second": "Si", "second_percent": 15, "third": "Sb", "third_percent": 30, "fourth": null, "fourth_percent": 0}, "nominal_atomic_percent": {"Sb": 30.0, "Se": 55.0, "Si": 15.0}, "method": "A learned potential (a NEP) cooled 6 melts of about 100 atoms (starting temperature 1200 K) at 0.7 K/ps, under 0.3 GPa, and another, PET-MAD, annealed them. r²SCAN+rVV10 then relaxed each glass's atoms and volume at 0 K. The melts were cooled under a load, which was chosen to bring six trial glasses near their measured densities. So fast a quench leaves more disorder than a real glass has, and the composition may really crystallise or unmix. VASP then calculated the cells in r²SCAN+rVV10 at one k-point, without spin. A cell counts as relaxed if no force is over 0.15 eV/Å. A learned potential proposes how the ions follow a strain or a field, and directions in which it slides are pinned. That can leave one cell's modulus a fifth too high. The moduli are Voigt's averages, an upper bound. Neighbours are counted within 0.4 Å of the sum of their covalent radii but not across four-membered rings, and their means are over the atoms. The mean bond length averages each kind of bond's median. The formation energy is from the elements' crystals and molecules, whose runs had their own cutoff and k-meshes, with no correction. The electrons' responses are plain r²SCAN's. The spectrum is of independent electrons on a finer mesh, with the empty bands raised by HSE06's shift. Tauc's line is fitted where α is 100,000 to 400,000 per cm. The index is at 1550 nm, from that spectrum alone. The index leaves out the defects' absorption, below the Tauc gap or under 0.25 eV in r²SCAN. A nearly gapless cell's index can be a fifth from the others'.", "check_against_measurements": {"summary": "Against measurements on chalcogenide films and glasses, this method's mean error, and its root-mean-square error in a change, were: density 3% low and 4% (32 cases, and 1 with no value); Young's modulus 14% low and 20% (32 cases); index 7% high and 11% (18 cases); dielectric constant κ 4% high and 24% (8 cases, and 2 with no value); Tauc gap 22% low and 29% (27 cases). Over amorphous materials of all sorts, they were 1% high and 2% for 50 bond lengths, and 1% high and 13% for 53 coordination numbers. Between like materials the Tauc gap did no better than predicting no change. There were too few cases to judge dielectric constant κ. No formation energy or thermal conductivity was compared.", "properties": {"density": {"bar": "met", "least_change_taken_as_resolved": "10%"}, "Young's modulus": {"bar": "missed, with an error in a change of 20%, against a bar of 13% and 44% for predicting no change", "least_change_taken_as_resolved": "22%"}, "refractive index": {"bar": "missed, with an error in a change of 11%, against a bar of 3.5% and 22% for predicting no change", "least_change_taken_as_resolved": "13%"}, "mean bond length": {"bar": "missed, with an error in a change of 2.7% among films, against a bar of 2% and 22% for predicting no change", "least_change_taken_as_resolved": "4%"}, "mean coordination number": {"bar": "missed, with an error in a change of 13% (15% among films), against a bar of 10% and 69% for predicting no change", "least_change_taken_as_resolved": "17%"}}, "failed": {"Tauc gap, between like materials": "an error in a change of 29%, against a bar of 9% and 24% for predicting no change"}}, "remarks": ["Tauc's line is fitted to the cells' mean r²SCAN spectrum of independent electrons, raised by that much, where α is 100,000 to 400,000 cm⁻¹."], "density_g_per_cm3": {"mean": 4.502, "standard_error": 0.023, "cells": 6}, "youngs_modulus_gpa": {"mean": 18.694, "standard_error": 0.452, "cells": 6}, "refractive_index": {"mean": 2.997, "standard_error": 0.038, "cells": 4}, "static_dielectric_constant": {"mean": 15.416, "standard_error": 1.188, "cells": 3}, "tauc_gap_ev": {"mean": 1.343, "standard_error": 0.084, "cells": 4}, "mean_coordination": {"mean": 2.653, "standard_error": 0.013, "cells": 6}, "mean_bond_length_angstrom": {"mean": 2.524, "standard_error": 0.001, "cells": 6}, "formation_energy_ev_per_atom": {"mean": -0.238, "standard_error": 0.002, "cells": 6}, "reuss_lower_bound_on_youngs_modulus_gpa": 16.905, "neighbours": {"Sb": {"Sb": {"number": 1.367, "median_distance_angstrom": 2.916}, "Se": {"number": 1.744, "median_distance_angstrom": 2.636}}, "Se": {"Sb": {"number": 0.952, "median_distance_angstrom": 2.636}, "Si": {"number": 1.076, "median_distance_angstrom": 2.288}}, "Si": {"Sb": {"number": 0.033, "median_distance_angstrom": 2.65}, "Se": {"number": 3.944, "median_distance_angstrom": 2.288}, "Si": {"number": 0.022, "median_distance_angstrom": 2.386}}}, "spectrum": {"note": "Near and below the gap it includes the defect states that so fast a quench leaves.", "photon_energy_ev": [0.3, 0.8, 1.3, 1.8, 2.3, 2.8, 3.3, 3.8, 4.3], "epsilon_2": [0.0, 0.526, 1.856, 2.628, 4.908, 7.582, 9.553, 10.198, 9.731]}, "notes_on_the_results": {"remarks": ["Cell 3 gave no response to a field. Its ε∞ was very uneven or far too large, as a level in the gap can make it, and is left out.", "HSE06's highest filled and lowest empty levels at Γ, which may be a defect's, lie 1.66, 0.95, 0.61, 0.99 eV apart in the cells. It puts the six levels on each side of the gap 0.38 eV further apart, on average, than r²SCAN does.", "The cells' own indices are 2.900, 2.996, 3.086, 3.003, and those cells' mean density is 4.522 g/cm³."]}, "run_times": ["melt and quench on a learned NEP in LAMMPS, and an anneal on PET-MAD-S 1.6, 6 runs (100 atoms): 1,060 to 1,101 s each on 4 vCPUs (AMD EPYC).", "r²SCAN+rVV10 relaxation in VASP, 6 runs (100 atoms): 448 to 1,162 s each on 16 vCPUs (AMD EPYC, Intel Xeon).", "r²SCAN response to a field in VASP, 4 runs (100 atoms): 1,586 to 3,000 s each on 16 vCPUs (AMD EPYC, Intel Xeon).", "r²SCAN+rVV10 force constants in VASP, 4 runs (100 atoms): 415 to 773 s each on 16 vCPUs (AMD EPYC, Intel Xeon).", "r²SCAN+rVV10 elastic constants in VASP, 6 runs (100 atoms): 534 to 988 s each on 16 vCPUs (AMD EPYC, Intel Xeon).", "HSE06 levels in VASP, 4 runs (100 atoms): 116 to 187 s each on 16 vCPUs (AMD EPYC, Intel Xeon).", "r²SCAN optical spectrum in VASP, 4 runs (100 atoms): 555 to 697 s each on 16 vCPUs (AMD EPYC)."]}